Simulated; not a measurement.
{"formula": "TiTaNbW", "space_group": "F-43m", "property": "orbital make-up of the electronic states", "method": {"name": "r²SCAN, with Löwdin's projections of the states", "program": "our DFT code", "known_error": "In our tests on 61 crystals, our DFT code and VASP agreed within 0.05 eV on a centre and 1 point on a share nine times in ten, but another choice of orbitals often changes a share by 10 to 60% of itself, and typically moves a centre by 0.1 eV, or by 0.3 for an early metal's d and 0.7 for a metal's p."}, "notes": ["Our DFT code projects the states on free atoms' orbitals, made orthogonal by Löwdin's method, and our own script averages over energy, so counts and shares are approximate.", "A shell's centre is the mean energy of the middle 80% of its filled states, over all its element's atoms, and its marks are the means around their 10% and 90% points. Its count includes its share of the bonds, so a formally empty shell has one too.", "Energies are from the Fermi level, and states are counted down to −17 eV. A shell may have gaps between its marks, so its centre is a mean and needn't be a level. Weight in a distant band can pull a mark far out, and the centre too.", "Densities of states are of both spins, and are converged to about 5%, except beside narrow peaks and in dips. Those at the Fermi level are averaged over about 0.1 eV, so beside a steep edge they take in its tail.", "The rest of the states lies in shells that aren't named, such as most elements' outer s, or in no orbital, as between the atoms. Most metals' empty p shells aren't projected on, so their neighbours' counts and shares take in part of that weight.", "These states are calculated without spin–orbit coupling, which would split Ta 5d and W 5d.", "The remaining notes are on the crystal's structure and ground state.", "r²SCAN can give a metal moments that are too large, or that the real one lacks, and can choose the wrong order."], "caution": "The crystal's structure or ground state is in some doubt; see the notes after the results.", "values": {"filled_shells": {"Ti 3d": {"electrons_per_atom": 2.9, "centre_eV": -1.31, "lower_mark_eV": -3.4, "upper_mark_eV": -0.2}, "Ta 5d": {"electrons_per_atom": 4.0, "centre_eV": -1.83, "lower_mark_eV": -3.5, "upper_mark_eV": -0.3}, "Nb 4d": {"electrons_per_atom": 4.3, "centre_eV": -1.88, "lower_mark_eV": -3.8, "upper_mark_eV": -0.4}, "W 5d": {"electrons_per_atom": 5.0, "centre_eV": -1.93, "lower_mark_eV": -3.5, "upper_mark_eV": -0.5}}, "states_at_the_fermi_level_per_eV_per_atom": 1.1, "mean_states_per_eV_per_atom_in_ranges_from_the_fermi_level": {"−1.5 to 0 eV": 1.28, "−0.3 to 0 eV": 1.4, "0 to 0.3 eV": 0.9, "0 to 1.5 eV": 0.65}, "shares_at_the_fermi_level_percent": {"Ti 3d": 30, "Nb 4d": 20, "Ta 5d": 19, "W 5d": 14, "the rest": 18}, "states_at_the_fermi_level_per_eV_per_atom_of_its_element": {"Ti 3d": 1.3, "Ta 5d": 0.84, "Nb 4d": 0.86, "W 5d": 0.61}}, "structure": {"cell": {"a": 6.494}, "sites": [["Ti", "4a", 0, 0, 0], ["Ta", "4c", 0.25, 0.25, 0.25], ["Nb", "4d", 0.75, 0.75, 0.75], ["W", "4b", 0.5, 0.5, 0.5]], "relaxed_in": "r²SCAN", "starting_structure": "a calculated one from the Alexandria database"}, "ground_state": {"method": "r²SCAN", "program": "our DFT code", "energy_above_hull_meV_per_atom": 51, "magnetic_order": "antiferromagnetic"}, "notes_on_the_results": {"notes": ["Within 1.5 eV of the Fermi level the density of states, per eV and atom and averaged over about 0.1 eV, is highest (1.78) at the lower end of that range. Within 1.5 eV of the Fermi level it is lowest (0.35) at +1.10 eV.", "The remaining notes are on the crystal's structure and ground state.", "In its magnetic order, a distortion strains the crystal by up to 0.9%, which is averaged out in the structure that is given."]}, "run_times": {"this_property": ["Our DFT code, r²SCAN single point with density of states (8 atoms, 9×9×9 k-mesh, 17×17×17 k-mesh for the density of states, spin-polarised): 80 s on 16 vCPUs (AMD EPYC)."]}}